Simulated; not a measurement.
{"formula": "Y2In3Sn", "space_group": "Pmm2", "property": "Mössbauer parameters", "of": {"nucleus": "119Sn"}, "method": {"name": "r²SCAN", "program": "dft", "known_error": "In our tests its isomer shifts missed 27 measured ones by 0.12 mm/s on average, and its splittings were typically a quarter off, and too large for tin(II)."}, "notes": ["The parameters are for atoms at rest. Velocities are for the γ ray of 23.87 keV. The splitting has the sign of eQVzz, for the excited level's tabulated quadrupole moment Q of −132 mb (Stone, IAEA, INDC(NDS)-0833, 2021).", "The isomer shift is against CaSnO₃ or SnO₂, from the density at the nucleus by a straight line that is fitted to the measured shifts of 27 sites. How well it ranks similar crystals hasn't been tested.", "Spin–orbit coupling is left out, which can move the gradients at and beside In and Sn. In our tests it moved some heavy elements' by next to nothing, and Bi's in Bi₂Se₃ by over half."], "caution": "The crystal's structure or ground state is in some doubt; see the notes after the results.", "structure": {"cell": {"a": 3.511, "b": 5.054, "c": 8.615}, "sites": [["Y", "1a", 0, 0, 0], ["Y", "1b", 0, 0.5, 0.5043], ["In", "1c", 0.5, 0, 0.3332], ["In", "1c", 0.5, 0, 0.665], ["In", "1d", 0.5, 0.5, 0.1738], ["Sn", "1d", 0.5, 0.5, 0.8374]], "relaxed_in": "r²SCAN", "starting_structure": "a guess, made by putting other elements into a known structure and scaling its cell"}, "values": {"sites": {"Sn": {"isomer_shift_mm_per_s": 2.0, "quadrupole_splitting_mm_per_s": -0.32, "Vzz_1e21_V_per_m2": 3.82, "asymmetry": 0.35, "Vzz_axis": "along a"}}}, "ground_state": {"method": "r²SCAN", "program": "dft", "energy_above_hull_meV_per_atom": 142, "magnetic_order": "none"}, "notes_on_the_results": {"notes": ["By Löwdin's projections, Sn's valence shell holds 1.32 s and 2.76 p electrons, of which the p orbital along the axis of Vzz holds 0.93 electrons, and the two across it 0.92 each on average. These counts move charge from anions to cations, so they compare only between sites with like neighbours, and to about 0.03 electron. In our tests an imbalance of under 0.2 electron followed the gradient poorly. In a few test crystals an s electron was worth about +3.6 mm/s of shift, and a p electron −0.4.", "The remaining notes are on the crystal's structure and ground state.", "The crystal's relaxation moved far from the starting structure."]}, "run_times": {"this_property": ["r²SCAN single point with electric field gradients (6 atoms, 2,520 k-points): 24 s on 16 vCPUs (AMD EPYC).", "r²SCAN single point with electric field gradients (6 atoms, 1,170 k-points): 45 s on 4 vCPUs (AMD EPYC).", "r²SCAN single point (6 atoms, 560 k-points): 28 s on 4 vCPUs (AMD EPYC).", "Together these used 11 vCPU-minutes."]}}